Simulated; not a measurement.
{"series": "Ions by the loss of X from Ti(O)X, in the gas", "what_changes": "the ligand X", "about": "These values are gathered from the members' own records, and the series may have further members that aren't given here. A pair of members is compared in the methods that have both. The methods disagree on it if two put it in opposite orders, each by more than any stated margin, and it's otherwise too close to tell if one is within that margin. Signs are counted likewise. A percentage is null where the mean size is within the margin. Agreement between methods doesn't show that they're right.", "quantities": [{"quantity": "the threshold at 0 K of dissociative attachment, with the electron on what is lost, in eV", "methods_and_checks": ["A threshold is the least energy that an electron has to bring for the parts at rest, with no barrier or resonance calculated, and a negative one means that the step gives out energy. Single points in PySCF, in a triple-zeta basis with diffuse functions (quadruple zeta for CCSD(T)), on ωB97X-D3(BJ) structures, with a shared spin–orbit shift and, unless the value is vertical, zero-point energy. A member may never have been made. Each ion has the lowest form that any start reached. Other isomers weren't searched for, and may lie lower. Thresholds of attachment aren't checked against measurements."], "members": [{"member": "e⁻ + Ti(O)H → TiO + H⁻ (X = H)", "ωB97M-V": 1.9, "PBE0-D3(BJ)": 1.8, "r²SCAN-D4": 1.7, "B2GP-PLYP-D3(BJ)": 1.91, "CCSD(T)": 1.82}, {"member": "e⁻ + TiOF → TiO + F⁻ (X = F)", "note": "In r²SCAN-D4, TiOF slid away from the electronic state that it started in.", "ωB97M-V": 2.61, "PBE0-D3(BJ)": 2.46, "r²SCAN-D4": 2.55, "B2GP-PLYP-D3(BJ)": 2.44, "CCSD(T)": 2.57}, {"member": "e⁻ + TiOCl → TiO + Cl⁻ (X = Cl)", "ωB97M-V": 1.11, "PBE0-D3(BJ)": 1.0, "r²SCAN-D4": 0.99, "B2GP-PLYP-D3(BJ)": 1.07, "CCSD(T)": 1.11}, {"member": "e⁻ + TiOBr → TiO + Br⁻ (X = Br)", "ωB97M-V": 0.78, "PBE0-D3(BJ)": 0.67, "r²SCAN-D4": 0.63, "B2GP-PLYP-D3(BJ)": 0.77, "CCSD(T)": 0.75}, {"member": "e⁻ + TiOI → TiO + I⁻ (X = I)", "ωB97M-V": 0.37, "PBE0-D3(BJ)": 0.27, "r²SCAN-D4": 0.21, "B2GP-PLYP-D3(BJ)": 0.42, "CCSD(T)": 0.33}, {"member": "e⁻ + TiO(OH) → TiO + OH⁻ (X = OH, hydroxo)", "ωB97M-V": 2.98, "PBE0-D3(BJ)": 2.87, "r²SCAN-D4": 2.92, "B2GP-PLYP-D3(BJ)": 2.82, "CCSD(T)": 2.92}], "agreement": {"margin": 0.05, "all methods": {"on_each_member's_sign": {"agree": 6, "disagree": 0}, "on_each_pair's_order": {"agree": 15, "disagree": 0}}, "PBE0-D3(BJ) against ωB97M-V": {"on_each_member's_sign": {"agree": 6, "disagree": 0}, "on_each_pair's_order": {"agree": 15, "disagree": 0}, "mean_difference": -0.113, "mean_absolute_difference_as_percent_of_the_mean_size": 7.0, "mean_absolute_difference_in_changes_between_members_as_percent_of_their_mean_size": 1.4}, "r²SCAN-D4 against ωB97M-V": {"on_each_member's_sign": {"agree": 6, "disagree": 0}, "on_each_pair's_order": {"agree": 15, "disagree": 0}, "mean_difference": -0.125, "mean_absolute_difference_as_percent_of_the_mean_size": 7.7, "mean_absolute_difference_in_changes_between_members_as_percent_of_their_mean_size": 5.3}, "B2GP-PLYP-D3(BJ) against ωB97M-V": {"on_each_member's_sign": {"agree": 6, "disagree": 0}, "on_each_pair's_order": {"agree": 15, "disagree": 0}, "mean_difference": -0.0533, "mean_absolute_difference_as_percent_of_the_mean_size": 4.5, "mean_absolute_difference_in_changes_between_members_as_percent_of_their_mean_size": 8.5}, "CCSD(T) against ωB97M-V": {"on_each_member's_sign": {"agree": 6, "disagree": 0}, "on_each_pair's_order": {"agree": 15, "disagree": 0}, "mean_difference": -0.0417, "mean_absolute_difference_as_percent_of_the_mean_size": 2.6, "mean_absolute_difference_in_changes_between_members_as_percent_of_their_mean_size": 2.5}}}, {"quantity": "the threshold at 0 K of dissociative ionisation, in eV", "methods_and_checks": ["A threshold is the least energy that an electron has to bring for the parts at rest, with no barrier or resonance calculated, and a negative one means that the step gives out energy. Single points in PySCF, in a triple-zeta basis with diffuse functions (quadruple zeta for CCSD(T)), on ωB97X-D3(BJ) structures, with a shared spin–orbit shift and, unless the value is vertical, zero-point energy. A member may never have been made. Each ion has the lowest form that any start reached. Other isomers weren't searched for, and may lie lower. The check that follows covers only the members that are marked as within it. On 16 measured thresholds of dissociative ionisation (of halomethanes, three hydrides and three carbonyls), ωB97M-V is off by a mean of 0.25 eV (2.1%), which passes the limit of 3% that was set beforehand, as do its trends."], "members": [{"member": "e⁻ + Ti(O)H → TiO⁺ + H + 2 e⁻ (X = H)", "ωB97M-V": 9.44, "PBE0-D3(BJ)": 9.34, "r²SCAN-D4": 9.4, "B2GP-PLYP-D3(BJ)": 9.23, "CCSD(T)": 9.39}, {"member": "e⁻ + TiOF → TiO⁺ + F + 2 e⁻ (X = F)", "note": "In r²SCAN-D4, TiOF slid away from the electronic state that it started in.", "ωB97M-V": 12.71, "PBE0-D3(BJ)": 12.64, "r²SCAN-D4": 12.86, "B2GP-PLYP-D3(BJ)": 12.6, "CCSD(T)": 12.76}, {"member": "e⁻ + TiOCl → TiO⁺ + Cl + 2 e⁻ (X = Cl)", "ωB97M-V": 11.47, "PBE0-D3(BJ)": 11.48, "r²SCAN-D4": 11.58, "B2GP-PLYP-D3(BJ)": 11.38, "CCSD(T)": 11.48}, {"member": "e⁻ + TiOBr → TiO⁺ + Br + 2 e⁻ (X = Br)", "ωB97M-V": 10.79, "PBE0-D3(BJ)": 10.89, "r²SCAN-D4": 10.98, "B2GP-PLYP-D3(BJ)": 10.81, "CCSD(T)": 10.87}, {"member": "e⁻ + TiOI → TiO⁺ + I + 2 e⁻ (X = I)", "ωB97M-V": 10.06, "PBE0-D3(BJ)": 10.2, "r²SCAN-D4": 10.24, "B2GP-PLYP-D3(BJ)": 10.14, "CCSD(T)": 10.12}, {"member": "e⁻ + TiO(OH) → TiO⁺ + OH + 2 e⁻ (X = OH, hydroxo)", "ωB97M-V": 11.46, "PBE0-D3(BJ)": 11.41, "r²SCAN-D4": 11.56, "B2GP-PLYP-D3(BJ)": 11.37, "CCSD(T)": 11.55}], "agreement": {"margin": 0.05, "all methods": {"on_each_member's_sign": {"agree": 6, "disagree": 0}, "on_each_pair's_order": {"agree": 14, "disagree": 1}}, "PBE0-D3(BJ) against ωB97M-V": {"on_each_member's_sign": {"agree": 6, "disagree": 0}, "on_each_pair's_order": {"agree": 14, "disagree": 0, "too_close_to_tell": 1}, "mean_difference": 0.005, "mean_absolute_difference_as_percent_of_the_mean_size": 0.7, "mean_absolute_difference_in_changes_between_members_as_percent_of_their_mean_size": 8.3}, "r²SCAN-D4 against ωB97M-V": {"on_each_member's_sign": {"agree": 6, "disagree": 0}, "on_each_pair's_order": {"agree": 14, "disagree": 0, "too_close_to_tell": 1}, "mean_difference": 0.115, "mean_absolute_difference_as_percent_of_the_mean_size": 1.2, "mean_absolute_difference_in_changes_between_members_as_percent_of_their_mean_size": 6.7}, "B2GP-PLYP-D3(BJ) against ωB97M-V": {"on_each_member's_sign": {"agree": 6, "disagree": 0}, "on_each_pair's_order": {"agree": 14, "disagree": 0, "too_close_to_tell": 1}, "mean_difference": -0.0667, "mean_absolute_difference_as_percent_of_the_mean_size": 0.9, "mean_absolute_difference_in_changes_between_members_as_percent_of_their_mean_size": 8.7}, "CCSD(T) against ωB97M-V": {"on_each_member's_sign": {"agree": 6, "disagree": 0}, "on_each_pair's_order": {"agree": 14, "disagree": 0, "too_close_to_tell": 1}, "mean_difference": 0.04, "mean_absolute_difference_as_percent_of_the_mean_size": 0.5, "mean_absolute_difference_in_changes_between_members_as_percent_of_their_mean_size": 4.3}}}, {"quantity": "the threshold at 0 K of dissociative attachment, with the electron on what remains, in eV", "methods_and_checks": ["A threshold is the least energy that an electron has to bring for the parts at rest, with no barrier or resonance calculated, and a negative one means that the step gives out energy. Single points in PySCF, in a triple-zeta basis with diffuse functions (quadruple zeta for CCSD(T)), on ωB97X-D3(BJ) structures, with a shared spin–orbit shift and, unless the value is vertical, zero-point energy. A member may never have been made. Each ion has the lowest form that any start reached. Other isomers weren't searched for, and may lie lower. Thresholds of attachment aren't checked against measurements."], "members": [{"member": "e⁻ + Ti(O)H → TiO⁻ + H (X = H)", "ωB97M-V": 1.44, "PBE0-D3(BJ)": 1.34, "r²SCAN-D4": 1.44, "B2GP-PLYP-D3(BJ)": 1.32, "CCSD(T)": 1.22}, {"member": "e⁻ + TiOF → TiO⁻ + F (X = F)", "note": "In r²SCAN-D4, TiOF slid away from the electronic state that it started in.", "ωB97M-V": 4.72, "PBE0-D3(BJ)": 4.64, "r²SCAN-D4": 4.9, "B2GP-PLYP-D3(BJ)": 4.7, "CCSD(T)": 4.59}, {"member": "e⁻ + TiOCl → TiO⁻ + Cl (X = Cl)", "ωB97M-V": 3.48, "PBE0-D3(BJ)": 3.48, "r²SCAN-D4": 3.62, "B2GP-PLYP-D3(BJ)": 3.48, "CCSD(T)": 3.31}, {"member": "e⁻ + TiOBr → TiO⁻ + Br (X = Br)", "ωB97M-V": 2.79, "PBE0-D3(BJ)": 2.89, "r²SCAN-D4": 3.03, "B2GP-PLYP-D3(BJ)": 2.9, "CCSD(T)": 2.7}, {"member": "e⁻ + TiOI → TiO⁻ + I (X = I)", "ωB97M-V": 2.07, "PBE0-D3(BJ)": 2.2, "r²SCAN-D4": 2.28, "B2GP-PLYP-D3(BJ)": 2.23, "CCSD(T)": 1.95}, {"member": "e⁻ + TiO(OH) → TiO⁻ + OH (X = OH, hydroxo)", "ωB97M-V": 3.47, "PBE0-D3(BJ)": 3.41, "r²SCAN-D4": 3.6, "B2GP-PLYP-D3(BJ)": 3.46, "CCSD(T)": 3.38}], "agreement": {"margin": 0.05, "all methods": {"on_each_member's_sign": {"agree": 6, "disagree": 0}, "on_each_pair's_order": {"agree": 14, "disagree": 1}}, "PBE0-D3(BJ) against ωB97M-V": {"on_each_member's_sign": {"agree": 6, "disagree": 0}, "on_each_pair's_order": {"agree": 14, "disagree": 0, "too_close_to_tell": 1}, "mean_difference": -0.00167, "mean_absolute_difference_as_percent_of_the_mean_size": 2.6, "mean_absolute_difference_in_changes_between_members_as_percent_of_their_mean_size": 8.2}, "r²SCAN-D4 against ωB97M-V": {"on_each_member's_sign": {"agree": 6, "disagree": 0}, "on_each_pair's_order": {"agree": 14, "disagree": 0, "too_close_to_tell": 1}, "mean_difference": 0.15, "mean_absolute_difference_as_percent_of_the_mean_size": 5.0, "mean_absolute_difference_in_changes_between_members_as_percent_of_their_mean_size": 6.9}, "B2GP-PLYP-D3(BJ) against ωB97M-V": {"on_each_member's_sign": {"agree": 6, "disagree": 0}, "on_each_pair's_order": {"agree": 14, "disagree": 0, "too_close_to_tell": 1}, "mean_difference": 0.02, "mean_absolute_difference_as_percent_of_the_mean_size": 2.3, "mean_absolute_difference_in_changes_between_members_as_percent_of_their_mean_size": 8.4}, "CCSD(T) against ωB97M-V": {"on_each_member's_sign": {"agree": 6, "disagree": 0}, "on_each_pair's_order": {"agree": 14, "disagree": 0, "too_close_to_tell": 1}, "mean_difference": -0.137, "mean_absolute_difference_as_percent_of_the_mean_size": 4.6, "mean_absolute_difference_in_changes_between_members_as_percent_of_their_mean_size": 4.2}}}]}